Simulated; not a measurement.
{"formula": "Ti2Pt2GeSi", "space_group": "Pm", "property": "electric field gradients and quadrupole couplings", "method": {"name": "r²SCAN", "program": "dft", "known_error": "In our tests on 74 crystals, 83 quadrupole couplings of various elements lay typically 10% from the measured ones, and within 25% four times in five, though small ones can be far off."}, "notes": ["The gradients are for atoms at rest. Vzz is the tensor's principal value of largest size. A coupling is the size of eQVzz/h, for the isotope's tabulated quadrupole moment Q (Stone, IAEA, INDC(NDS)-0833, 2021). A site's number counts its element's sites in the structure's order.", "Spin–orbit coupling is left out, which can move the gradients at and beside Pt. In our tests it moved some heavy elements' by next to nothing, and Bi's in Bi₂Se₃ by over half.", "The remaining notes are on the crystal's structure and ground state.", "In an intermetallic compound, boride, carbide or silicide of a transition metal, the gap in r²SCAN can be too wide as well as too narrow.", "With spin–orbit coupling a gap in r²SCAN is usually too narrow, so it needn't be nearer the real one than the gap without."], "caution": "Some of these results are doubtful; see the notes after them.", "structure": {"cell": {"a": 10.231, "b": 4.175, "c": 10.234, "beta": 109.45}, "sites": [["Ti", "1a", 0, 0, 0], ["Ti", "1a", 0.2484, 0, 0.7461], ["Ti", "1a", 0.4968, 0, 0.4967], ["Ti", "1a", 0.7458, 0, 0.2471], ["Ti", "1b", 0.1223, 0.5, 0.3737], ["Ti", "1b", 0.3727, 0.5, 0.1227], ["Ti", "1b", 0.6248, 0.5, 0.8726], ["Ti", "1b", 0.8713, 0.5, 0.6212], ["Pt", "1a", 0.2509, 0, 0.4972], ["Pt", "1a", 0.4959, 0, 0.2503], ["Pt", "1a", 0.7533, 0, 0.002], ["Pt", "1a", 0.9977, 0, 0.7474], ["Pt", "1b", 0.1239, 0.5, 0.1284], ["Pt", "1b", 0.3741, 0.5, 0.8676], ["Pt", "1b", 0.6187, 0.5, 0.6184], ["Pt", "1b", 0.867, 0.5, 0.3682], ["Ge", "1a", 0.4987, 0, 0.9977], ["Ge", "1a", 0.7474, 0, 0.7476], ["Ge", "1a", 0.997, 0, 0.4964], ["Ge", "1b", 0.1239, 0.5, 0.874], ["Si", "1a", 0.2478, 0, 0.2486], ["Si", "1b", 0.3728, 0.5, 0.6213], ["Si", "1b", 0.6209, 0.5, 0.3717], ["Si", "1b", 0.8737, 0.5, 0.1236]], "relaxed_in": "r²SCAN", "starting_structure": "a calculated one from the Open Quantum Materials Database"}, "values": {"sites": {"Ti1": {"Vzz_1e21_V_per_m2": -0.27, "asymmetry": 0.58, "Vzz_axis": "towards a neighbouring Pt", "isotope": "49Ti", "quadrupole_coupling_size_MHz": 1.62, "highest_NQR_line_MHz": 0.336}, "Ti2": {"Vzz_1e21_V_per_m2": 0.54, "asymmetry": 0.08, "Vzz_axis": "at 57° to its shortest bond (to Pt)", "isotope": "49Ti", "quadrupole_coupling_size_MHz": 3.24, "highest_NQR_line_MHz": 0.693}, "Ti3": {"Vzz_1e21_V_per_m2": 0.44, "asymmetry": 0.39, "Vzz_axis": "at 53° to its shortest bond (to Pt)", "isotope": "49Ti", "quadrupole_coupling_size_MHz": 2.62, "highest_NQR_line_MHz": 0.553}, "Ti4": {"Vzz_1e21_V_per_m2": 0.83, "asymmetry": 0.22, "Vzz_axis": "at 56° to its shortest bond (to Pt)", "isotope": "49Ti", "quadrupole_coupling_size_MHz": 4.96, "highest_NQR_line_MHz": 1.06}, "Ti5": {"Vzz_1e21_V_per_m2": -0.44, "asymmetry": 0.14, "Vzz_axis": "at 60° to its shortest bond (to Pt)", "isotope": "49Ti", "quadrupole_coupling_size_MHz": 2.63, "highest_NQR_line_MHz": 0.562}, "Ti6": {"Vzz_1e21_V_per_m2": -0.127, "asymmetry": 0.66, "Vzz_axis": "at 58° to its shortest bond (to Pt)", "isotope": "49Ti", "quadrupole_coupling_size_MHz": 0.759, "highest_NQR_line_MHz": 0.155}, "Ti7": {"Vzz_1e21_V_per_m2": -0.79, "asymmetry": 0.23, "Vzz_axis": "at 49° to its shortest bond (to Pt)", "isotope": "49Ti", "quadrupole_coupling_size_MHz": 4.73, "highest_NQR_line_MHz": 1.01}, "Ti8": {"Vzz_1e21_V_per_m2": 0.34, "asymmetry": 0.85, "Vzz_axis": "at 89° to its shortest bond (to Pt)", "isotope": "49Ti", "quadrupole_coupling_size_MHz": 2.06, "highest_NQR_line_MHz": 0.407}, "Pt1": {"Vzz_1e21_V_per_m2": null}, "Pt2": {"Vzz_1e21_V_per_m2": null}, "Pt3": {"Vzz_1e21_V_per_m2": null}, "Pt4": {"Vzz_1e21_V_per_m2": null}, "Pt5": {"Vzz_1e21_V_per_m2": null}, "Pt6": {"Vzz_1e21_V_per_m2": null}, "Pt7": {"Vzz_1e21_V_per_m2": null}, "Pt8": {"Vzz_1e21_V_per_m2": null}, "Ge1": {"Vzz_1e21_V_per_m2": 0.44, "asymmetry": 0.6, "isotope": "73Ge", "quadrupole_coupling_size_MHz": 2.07, "highest_NQR_line_MHz": 0.334}, "Ge2": {"Vzz_1e21_V_per_m2": 0.63, "asymmetry": 0.77, "isotope": "73Ge", "quadrupole_coupling_size_MHz": 2.99, "highest_NQR_line_MHz": 0.474}, "Ge3": {"Vzz_1e21_V_per_m2": 0.41, "asymmetry": 0.2, "isotope": "73Ge", "quadrupole_coupling_size_MHz": 1.94, "highest_NQR_line_MHz": 0.323}, "Ge4": {"Vzz_1e21_V_per_m2": 0.72, "asymmetry": 0.54, "isotope": "73Ge", "quadrupole_coupling_size_MHz": 3.42, "highest_NQR_line_MHz": 0.556}, "Si1": {"Vzz_1e21_V_per_m2": 0.139, "asymmetry": 0.84}, "Si2": {"Vzz_1e21_V_per_m2": -0.2, "asymmetry": 0.53}, "Si3": {"Vzz_1e21_V_per_m2": 0.118, "asymmetry": 0.62}, "Si4": {"Vzz_1e21_V_per_m2": -0.178, "asymmetry": 0.62}}}, "ground_state": {"method": "r²SCAN", "program": "dft", "energy_above_hull_meV_per_atom": 5, "magnetic_order": "none"}, "notes_on_the_results": {"notes": ["In 10²¹ V/m², Vzz comes out as +5.82 (asymmetry 0.02) at Pt1, +5.68 (asymmetry 0.10) at Pt2, −6.07 (asymmetry 0.86) at Pt3, −0.49 (asymmetry 0.64) at Pt4, +5.98 (asymmetry 0.09) at Pt5, −5.51 (asymmetry 0.01) at Pt6, −5.69 (asymmetry 0.98) at Pt7 and +5.85 (asymmetry 0.98) at Pt8. That isn't given as a value, since it's what is left of large parts that cancel, on which our codes have disagreed.", "Where the asymmetry is near 1, Vzz's sign and axis say little.", "The remaining notes are on the crystal's structure and ground state.", "The ground state's band edges weren't searched for again with spin–orbit coupling, so its gap with that may be too wide."]}, "run_times": {"this_property": ["r²SCAN single point with electric field gradients (24 atoms, 100 k-points): 28 s on 16 vCPUs (AMD EPYC)."]}}